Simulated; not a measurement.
{"formula": "SrEuVO2Br2", "space_group": "I4mm", "property": "Mössbauer parameters", "of": {"nucleus": "151Eu"}, "method": {"name": "r²SCAN", "program": "dft", "known_error": "In our tests its isomer shifts missed 26 measured ones by 1.3 mm/s on average, of a range of 14."}, "notes": ["The parameters are for atoms at rest. Velocities are for the γ ray of 21.54 keV. They are calculated without the U, on the structure and in the magnetic order that r²SCAN+U gave. The coupling is eQVzz, for the ground level's tabulated quadrupole moment Q of +903 mb (Stone, IAEA, INDC(NDS)-0833, 2021).", "The isomer shift is against EuF₃, from the density at the nucleus by a straight line that is fitted to the measured shifts of 26 sites. It spreads the shifts of Eu(II) about half as widely again as they are measured. For Eu(III) it has held only in oxides and a fluoride. Beside Cl and Br, r²SCAN left that ion partly divalent, and its shift 4 mm/s too low. We haven't compared this nucleus's calculated couplings with measured ones.", "Spin–orbit coupling is left out, which can move the gradients at and beside Eu. In our tests it moved some heavy elements' by next to nothing, and Bi's in Bi₂Se₃ by over half.", "The gradients are those of the magnetic state, whose order, uneven filling of the orbitals or slight distortion can give a site a gradient or an asymmetry that the structure's symmetry forbids.", "The remaining notes are on the crystal's structure and ground state.", "r²SCAN can make the volume of a compound of divalent Eu 5% too small.", "r²SCAN puts europium's filled 4f states too high, so the real gap may be much wider than r²SCAN's.", "r²SCAN+U can choose the wrong magnetic order, or give one to a crystal that really has none."], "caution": "The crystal's structure or ground state is in some doubt; see the notes after the results.", "values": {"sites": {"Eu": {"isomer_shift_mm_per_s": -13.2, "quadrupole_coupling_mm_per_s": 11.58, "Vzz_1e21_V_per_m2": 9.21, "asymmetry": 0.02, "Vzz_axis": "along c"}}}, "structure": {"cell": {"a": 4.167, "c": 16.037}, "sites": [["Sr", "2a", 0, 0, 0], ["Eu", "2a", 0, 0, 0.1964], ["V", "2a", 0, 0, 0.6], ["O", "4b", 0, 0.5, 0.0995], ["Br", "2a", 0, 0, 0.4241], ["Br", "2a", 0, 0, 0.773]], "relaxed_in": "r²SCAN+U (U = 1 eV on V)", "starting_structure": "a calculated one from the Open Quantum Materials Database"}, "ground_state": {"method": "r²SCAN+U", "program": "dft", "energy_above_hull_meV_per_atom": 102, "magnetic_order": "ferrimagnetic", "kind_of_order_is_decided_in_this_method": false}, "notes_on_the_results": {"notes": ["No hyperfine field is given, since in our tests at Eu and Gd its contact part was 3 to 8 times the whole measured field.", "The remaining notes are on the crystal's structure and ground state.", "The lowest calculated mixture of competing phases rests on the fitted energy of V, with which that metal's compounds are usually off by 0.1 eV for each of its atoms, and seldom by over 0.3. Alloys and other metal-rich compounds of V are left out in r²SCAN+U, and one of them might lower the mixture.", "Going by its formulas, the lowest mixture of competing phases holds more trivalent Eu than the crystal does. r²SCAN binds that ion too weakly, and so puts the crystal too low against that mixture.", "The magnetic order is undecided, since the lowest states are too close to rank with confidence.", "The gap depends on the order: in r²SCAN+U and on the same k-points, another state, with opposed spins and no net moment, has a gap that is 0.14 eV wider.", "The magnetic order is in doubt, since the runs that ranked the orders may have filled the orbitals differently."]}, "run_times": {"this_property": ["r²SCAN single point, 2 runs (28 atoms, spin-polarised): 21 s (18 k-points) and 66 s (100 k-points) on 16 vCPUs (Intel Xeon).", "r²SCAN single point with electric field gradients (28 atoms, 100 k-points, spin-polarised): 2.4 min on 16 vCPUs (AMD EPYC).", "Together these used 61 vCPU-minutes."]}}